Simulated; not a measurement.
{"formula": "MnP2O7", "space_group": "P2_1", "property": "magnetic ground state among collinear orders", "method": {"name": "r²SCAN+U (U = 1.7 eV on Mn)", "program": "dft", "known_error": "On oxides and halides with a U in our tests, it told rightly whether a magnet has a net moment or is an antiferromagnet in 158 of 184, missed measured ordered moments by 0.3 μB on average, and gave an order to 10 of 11 that really have none. Its competing phases and elements may have used any of our builds. Put on one zero, their energies agreed within 0.13 meV per atom in nine of ten, but about one magnetic run in fifty ended in another state."}, "notes": ["The moments are spins alone, and a site's is that within a sphere whose radius is about 0.4 of its atom's shortest bond.", "A real form can lie above another if it is made at high pressure or temperature. DFT can also misrank two forms, as r²SCAN puts rutile above anatase, and hcp Co above bcc.", "In our tests on oxides, the gap in r²SCAN with a U missed measured ones by 0.5 eV on average, and was about as often too wide as too narrow."], "caution": "Some of these results are doubtful; see the notes after them.", "structure": {"cell": {"a": 4.697, "b": 7.716, "c": 6.842, "beta": 106.19}, "sites": [["Mn", "2a", 0.2205, 0, 0.229], ["P", "2a", 0.2253, 0.7344, 0.6035], ["P", "2a", 0.391, 0.3186, 0.0066], ["O", "2a", 0.0521, 0.1889, 0.3341], ["O", "2a", 0.1306, 0.8382, 0.4092], ["O", "2a", 0.1516, 0.4548, 0.9574], ["O", "2a", 0.2794, 0.1342, 0.0156], ["O", "2a", 0.4082, 0.8158, 0.1341], ["O", "2a", 0.4142, 0.5746, 0.5943], ["O", "2a", 0.4173, 0.866, 0.7683]], "relaxed_in": "r²SCAN+U (U = 1.7 eV on Mn)", "starting_structure": "a calculated one from the Materials Project"}, "values": {"magnetic_order": "antiferromagnetic", "kind_of_order_is_decided_in_this_method": true, "net_moment_μB_per_formula_unit": 0.0, "site_moments_μB": {"Mn": [2.58, -2.58]}, "list_of_orders": [{"order": "the ground state's order (spins opposed in none of the Mn–Mn pairs at 4.70 Å, all at 5.04 Å and all at 6.84 Å)", "energy_meV_per_magnetic_atom": -1.8}, {"order": "spins opposed in all of the Mn–Mn pairs at 4.70 Å, all at 5.04 Å and all at 6.84 Å", "energy_meV_per_magnetic_atom": -1.8}, {"order": "spins opposed in all of the Mn–Mn pairs at 4.70 Å, none at 5.04 Å and none at 6.84 Å", "energy_meV_per_magnetic_atom": -1.3}, {"order": "spins opposed in all of the Mn–Mn pairs at 4.70 Å, half at 5.04 Å and all at 6.84 Å", "energy_meV_per_magnetic_atom": -1.0}, {"order": "parallel spins", "energy_meV_per_magnetic_atom": 0}]}, "ground_state": {"method": "r²SCAN+U", "program": "dft", "energy_above_hull_meV_per_atom": 10}, "notes_on_the_results": {"notes": ["By their coarse meshes of k-points, the list's energies can be several meV off.", "The crystal lies 10 meV per atom above another structure of this formula, one from the Materials Project in space group P-1.", "Spins are parallel out to 4.70 Å, and opposed in all of the Mn–Mn pairs at 5.04 Å and in none at 5.49 Å. The spins form (001) layers 3.0 to 3.6 Å apart, two up and two down.", "This is the lowest state found from 13 collinear starts. The list's distances and energies, per Mn, are from rougher runs with fewer k-points, on the structure relaxed from parallel spins. With the full k-points, and relaxed only where that promised a gain, this state lies 1.8 meV per Mn below parallel spins. Relaxing this order promised next to no gain, so its structure is the one to which the parallel start relaxed. The list leaves out further states, from −0.9 up."]}}